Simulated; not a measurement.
{"formula": "C16H13NO2S", "space_group": "Cc", "property": "refractive index and optical absorption", "method": {"name": "r²SCAN+rVV10 by independent particles, moved to HSE06's gap, without excitons, local fields, phonons or spin–orbit coupling", "program": "dft", "known_error": "In our tests on three crystals of molecules or rare-gas atoms the refractive index was 6 to 9% too high, partly because their relaxed cells are denser than the measured ones."}, "notes": ["Local fields, which are strong in a molecule or a molecular ion, would lower the index most along its bonds, and can halve the birefringence, though they hardly changed a carbonate's.", "The onsets rest on HSE06's gap, which is too narrow in such crystals, and leave out excitons, which lower a real edge and so take back much of that error, or reverse it. In our two tests, that gap lay 0.3 and 0.4 eV above the measured edge of absorption.", "Coordinates of k are in the reciprocal axes of the conventional cell.", "The remaining notes are on the crystal's structure and ground state.", "In a crystal of molecules, the gap in r²SCAN+rVV10 was typically 35 to 45% narrower than by G₀W₀ in our tests."], "values": {"refractive_index_at_long_wavelengths": 1.9, "electronic_permittivity": 3.62, "refractive_index_at_589_nm": 2.01, "refractive_index_at_589_nm_by_polarisation": {"at 18° from a": 1.59, "along b": 1.99, "at 24° from c": 2.38}, "birefringence_at_long_wavelengths": 0.619, "birefringence_at_589_nm": 0.798, "abbe_number": 8.6, "onset_of_direct_absorption_at_1_per_μm_eV": 3.21, "onset_above_band_gap_eV": 0.1, "onset_of_direct_absorption_at_10_per_μm_eV": 3.35, "direct_absorption_at_589_nm_per_μm": 0, "efficiency_of_an_ideal_solar_cell_0.5_μm_thick_by_direct_absorption_percent": 2.6}, "structure": {"cell": {"a": 10.776, "b": 13.148, "c": 8.962, "beta": 95.71}, "sites": [["C", "4a", 0, 0.0189, 0], ["C", "4a", 0.059, 0.3112, 0.33], ["C", "4a", 0.0959, 0.1773, 0.5214], ["C", "4a", 0.1044, 0.2798, 0.4764], ["C", "4a", 0.1431, 0.1493, 0.6657], ["C", "4a", 0.1605, 0.353, 0.576], ["C", "4a", 0.1709, 0.4611, 0.5268], ["C", "4a", 0.2008, 0.2209, 0.7656], ["C", "4a", 0.2077, 0.3223, 0.7182], ["C", "4a", 0.2553, 0.1908, 0.9162], ["C", "4a", 0.2665, 0.2635, 0.0327], ["C", "4a", 0.2992, 0.0918, 0.9448], ["C", "4a", 0.3218, 0.2331, 0.1697], ["C", "4a", 0.354, 0.0614, 0.0858], ["C", "4a", 0.3645, 0.1345, 0.1966], ["C", "4a", 0.4065, 0.2239, 0.4084], ["H", "4a", 0.0866, 0.0543, 0.0468], ["H", "4a", 0.0802, 0.4925, 0.4849], ["H", "4a", 0.2098, 0.4917, 0.1199], ["H", "4a", 0.1357, 0.0712, 0.7018], ["H", "4a", 0.23, 0.3396, 0.0163], ["H", "4a", 0.255, 0.378, 0.7925], ["H", "4a", 0.2305, 0.4663, 0.4351], ["H", "4a", 0.294, 0.0367, 0.8549], ["H", "4a", 0.3539, 0.2192, 0.5059], ["H", "4a", 0.3894, 0.015, 0.6058], ["H", "4a", 0.4418, 0.5008, 0.5885], ["H", "4a", 0.4495, 0.4286, 0.422], ["H", "4a", 0.5009, 0.2524, 0.4388], ["O", "4a", 0.3426, 0.2896, 0.2976], ["O", "4a", 0.4136, 0.125, 0.3418], ["N", "4a", 0.0249, 0.3406, 0.211], ["S", "4a", 0.0273, 0.0912, 0.3888]], "relaxed_in": "r²SCAN+rVV10", "starting_structure": "a measured one from the Crystallography Open Database"}, "ground_state": {"method": "r²SCAN+rVV10", "program": "dft", "energy_above_hull_meV_per_atom": 233, "magnetic_order": "none"}, "notes_on_the_results": {"notes": ["Every transition is moved up by 0.72 eV, which makes the least direct gap 3.21 eV, as in HSE06. The band gap in HSE06 is 3.12 eV, and without phonons nothing is absorbed between the two.", "The transition across r²SCAN+rVV10's least direct gap, at the zone-boundary point k = (0, 1, 0), is weak: its Kane energy 2|p|²/m is 0.12 eV, as a mean over polarisations. The first transition at that point whose mean Kane energy is 1 eV or more lies 0.19 eV higher.", "Some polarisation reaches 1 per μm at 3.21 eV, and at 3.37 eV all of them do, a spread of 0.16 eV. The first polarisation lies along b and the last at 18° from a, 90° apart.", "Up to 10 eV, the mean ε₂, smoothed by 0.1 eV, has 6 peaks, of which the lowest in energy and the most prominent are 7.1 at 3.4 eV, 1.3 at 3.9 eV, 4.3 at 4.9 eV and 2.9 at 6.0 eV.", "Sunlight (AM1.5G) offers 1.3 mA/cm² above the band gap of 3.12 eV, of which a film 500 nm thick on a mirror, with no reflection at its front, absorbs 1.0 by direct transitions. With only the radiative loss of a perfect absorber with that gap, a film's efficiency would be 2.6%.", "The remaining notes are on the crystal's structure and ground state.", "Its volume ends 7% smaller than in the measured structure from which it began. The calculation leaves out thermal and zero-point expansion."]}, "run_times": {"this_property": ["HSE06 single point with band energies (66 atoms, 3×3×3 k-mesh, bands at 7 k-points): 46 s on 32 vCPUs (AMD EPYC).", "r²SCAN+rVV10 single point with independent-particle optics (66 atoms, 32 k-points, 16-point k-mesh for the optics, 256 bands, k·p interpolation between the k-points): 86 s on 16 vCPUs (Intel Xeon).", "r²SCAN+rVV10 single point with independent-particle optics (66 atoms, 32 k-points, 1 k-point for the optics, 85 empty bands): 74 s on 16 vCPUs (Intel Xeon).", "Together these used 67 vCPU-minutes."]}}